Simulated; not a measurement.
{"material": "amorphous Al₂O₃", "defect": "Se in place of O", "method": "These results are calculated by density functional theory, in the hybrid HSE06 unless a key names another functional. The film is modelled by 6 periodic cells, with no surface, which were chosen from 8 for a low energy and a wide gap. First the learned potential PET-MAD-S 1.6 quenched them from the melt at about 60 K/ps, with springs to keep hot anions from pairing. r²SCAN then aged each by keeping whichever of over 100 local disturbances lowered it, and r²SCAN+rVV10 relaxed it to zero stress. Plain r²SCAN then relaxed its atoms once more. Each site is a random O atom of a cell. The film only relaxes about the defect, and isn't melted or annealed with it, so an impurity that was there during growth may be bonded otherwise. Our plane-wave PAW DFT code relaxed each charge at fixed volume and spin, first in r²SCAN (500 eV) from distorted starts and from the neighbouring charges' structures, and then in HSE06 (450 eV) from the best of those, at the k-point (¼, ¼, ¼), with Γ too for the band edges. Spin–orbit coupling and zero-point motion are left out. Charged cells have Kumagai and Oba's correction, and vertical levels that of Gake et al., both in our own code, with the film's dielectric constants from perturbation theory in r²SCAN, at Γ in one to three of its cells.", "known_error": "In our tests, mostly on vacancies, H and main-group guests in oxides and nitrides, a site's thermodynamic level in HSE06 moved by 0.05 eV in VASP at the same structures (root mean square), by 0.2 in a cell four times as large, and by 0.2 with 60% more starts, which moved a mean of six sites by 0.1. Most hardly moved, and a few by 1 eV or more. Those starts moved HSE06's vertical levels by 0.4 eV, and formation energies in both HSE06 and r²SCAN by 0.2, apart from two sites in Si₃N₄. Where we compared them, HSE06's gaps of such cells lay from about 1.5 eV under measured ones (SiO₂ and AlN) to about 1 over (Nb₂O₅), so whether a level near an edge is in a real film's gap isn't settled.", "check_against_measurements": "In HSE06, eleven vertical levels in amorphous oxides were 0.9 eV from measured absorption, photoemission and detrapping energies (root mean square), which misses our bar of 0.6, though an absorption also has the attraction that these leave out. The error in a change was 1.2 eV, against 2.1 for predicting none. HSE06's thermodynamic levels in two silicate glasses failed against redox potentials in melts: under 80% of pairs were in order, and changes were worse than predicting none. A melt compensates each charge and these cells don't, and the errors follow the defect's charge, by about 1 eV for each unit.", "definitions": "A level is the Fermi level at which two relaxed charges are equal in energy, whatever barrier lies between them. A vertical level keeps the atoms of its first charge, and has no attraction between electron and hole. Each method's edges are its own highest filled and lowest empty levels of the same cell with nothing added. They can be tail states, and they and the film's own traps can lie on the miscoordinated atoms that a fast quench leaves. U is the level at which a charge gains an electron less that at which it loses one. It is given only at sites where every carrier is on or beside the defect, so its mean needn't be the difference of the mean levels. A carrier counts as spread if under about half of it lies in a sphere of 15 atoms' volume. So small a cell can't hold a shallow, hydrogen-like state. A state with no unpaired electron is spin-restricted. Each method has its own state of each charge, which is the lowest that it found, except that one with a spread carrier has to be 0.7 eV lower to count, and one with a carrier trapped elsewhere 0.5 eV. Charges that weren't tried can be lower, as the film itself can trap further carriers. A bond is any contact within 0.45 Å of the covalent radii's sum that no third atom bridges at over 80°. Formation energies have the Fermi level at the method's own valence edge, and exchange atoms with trigonal Se and O₂ molecules. They leave out what the glass itself gained, where undoing the defect shows a gain. An atom's spin or share is that in its Voronoi cell.", "charges_tried": ["+2", "+1", "0", "−1"], "site": "5 of 6", "place_angstrom": [6.01, 1.39, 1.1], "bonds_of_the_O_that_was_there_in_r2scan": "Al at 1.74, Al at 1.80, Al at 1.89 Å", "the_host_cells_atoms_by_number_of_bonds_in_r2scan": {"Al": {"4": 24, "5": 18, "6": 2}, "O": {"2": 4, "3": 58, "4": 4}}, "structure_before_relaxing_made_from_the_r2scan_host": {"lattice_angstrom": [[10.76, 0.053, -0.124], [0.053, 10.451, 0.085], [-0.123, 0.085, 10.452]], "positions_angstrom": {"Al1": [5.57, 2.21, 2.63], "Al2": [6.56, 7.58, 10.44], "Al3": [8.26, 2.24, 7.97], "Al4": [1.29, 0.27, 4.81], "Al5": [3.82, 8.8, 1.04], "Al6": [1.55, 2.89, 6.32], "Al7": [9.18, 9.46, 0.87], "Al8": [4.74, 8.93, 8.48], "Al9": [1.46, 7.59, 5.53], "Al10": [5.71, 5.03, 8.74], "Al11": [4.79, 2.95, 6.31], "Al12": [0.52, 2.79, 3.82], "Al13": [7.01, 4.79, 1.19], "Al14": [9.42, 7.19, 7.05], "Al15": [5.37, 8.27, 4.06], "Al16": [2.75, 3.85, 2.06], "Al17": [10.48, 10.25, 8.64], "Al18": [10.44, 5.08, 5.86], "Al19": [2.83, 6.94, 2.74], "Al20": [4.54, 10.47, 5.92], "Al21": [7.46, 10.22, 8.78], "Al22": [10.41, 4.63, 1.31], "Al23": [8.62, 9.51, 6.16], "Al24": [3.4, 6.16, 10.21], "Al25": [3.14, 4.82, 4.74], "Al26": [3.12, 3.59, 9.37], "Al27": [5.78, 2.25, 10.0], "Al28": [2.93, 1.21, 8.31], "Al29": [8.92, 5.18, 9.27], "Al30": [6.13, 7.31, 6.44], "Al31": [8.54, 0.95, 3.16], "Al32": [6.01, 5.14, 3.85], "Al33": [3.06, 6.56, 7.48], "Al34": [6.32, 10.14, 1.97], "Al35": [1.05, 0.19, 1.58], "Al36": [1.97, 8.87, 8.66], "Al37": [7.49, 4.44, 6.65], "Al38": [0.41, 7.01, 9.93], "Al39": [7.26, 1.35, 5.45], "Al40": [3.32, 0.72, 3.01], "Al41": [8.61, 3.69, 3.66], "Al42": [7.81, 7.52, 2.64], "Al43": [0.09, 2.44, 9.64], "Al44": [0.0, 8.19, 3.4], "O45": [5.49, 1.46, 5.67], "O46": [1.37, 1.04, 3.14], "O47": [6.76, 8.82, 3.2], "O48": [0.59, 1.65, 5.54], "O49": [2.71, 6.13, 5.79], "O50": [1.42, 7.17, 3.69], "O51": [3.29, 5.27, 3.04], "O52": [8.05, 2.66, 6.27], "O53": [7.42, 4.56, 4.71], "O54": [8.45, 0.11, 4.7], "O55": [7.04, 1.45, 9.08], "O56": [8.14, 3.91, 8.41], "O57": [0.55, 8.76, 9.71], "O58": [2.18, 8.19, 7.05], "O59": [5.66, 6.67, 4.78], "O60": [8.12, 8.06, 0.96], "O61": [2.06, 6.72, 9.09], "O62": [5.58, 8.93, 0.88], "O63": [3.78, 5.03, 8.49], "O64": [10.69, 9.37, 1.88], "O65": [9.83, 6.63, 8.74], "O66": [9.94, 9.14, 7.24], "O67": [5.09, 0.41, 3.1], "O68": [5.96, 3.98, 10.24], "O69": [1.73, 2.61, 9.02], "O70": [7.2, 2.04, 3.66], "O71": [0.63, 9.15, 4.82], "O72": [3.06, 0.19, 4.79], "O73": [4.6, 7.49, 7.51], "O74": [3.69, 2.42, 2.53], "O75": [8.96, 9.92, 9.63], "O76": [0.31, 1.04, 0.32], "O77": [3.44, 9.02, 9.66], "O78": [9.87, 1.58, 8.32], "O79": [6.56, 5.89, 7.41], "O80": [1.49, 0.12, 8.21], "O81": [6.68, 6.2, 2.35], "O82": [2.82, 10.17, 1.64], "O83": [3.09, 4.43, 0.42], "O84": [3.17, 2.38, 6.88], "O85": [5.46, 9.03, 5.64], "O86": [3.96, 8.22, 3.06], "O87": [7.87, 7.94, 6.38], "O88": [8.11, 0.08, 1.75], "O89": [8.69, 4.37, 1.95], "O90": [10.12, 4.03, 10.1], "O91": [0.2, 6.18, 1.0], "O92": [7.58, 5.92, 10.23], "O93": [5.14, 6.53, 10.01], "O94": [4.21, 10.43, 7.67], "O95": [2.98, 7.2, 1.03], "O96": [8.94, 5.47, 6.64], "O97": [10.19, 4.22, 4.36], "O98": [4.72, 4.14, 5.0], "O99": [0.75, 4.2, 7.04], "O100": [7.59, 0.22, 7.0], "O101": [0.03, 6.78, 6.06], "O102": [9.26, 7.51, 3.5], "O103": [5.93, 3.94, 2.46], "O104": [5.82, 3.59, 7.51], "O105": [4.11, 2.1, 9.4], "O106": [0.99, 3.67, 2.22], "O107": [6.44, 8.82, 8.99], "O108": [2.01, 3.51, 4.68], "O109": [9.7, 2.19, 3.15], "Se110": [6.01, 1.39, 1.1]}}, "gap_in_hse06_ev": 5.31, "gap_in_r2scan_ev": 4.22, "levels": [{"charges": "+2/+1", "above_valence_edge_in_hse06_ev": 2.28, "below_conduction_edge_in_hse06_ev": 3.03, "above_valence_edge_in_r2scan_ev": 1.35}, {"charges": "+1/0", "above_valence_edge_in_hse06_ev": 1.97, "below_conduction_edge_in_hse06_ev": 3.34, "above_valence_edge_in_r2scan_ev": 1.18}, {"charges": "0/−1", "above_valence_edge_in_hse06_ev": 5.9, "below_conduction_edge_in_hse06_ev": -0.59, "above_valence_edge_in_r2scan_ev": 4.99, "notes_on_hse06": ["Here it lies above the conduction edge, so charge −1 is at best metastable.", "Here a carrier lies mainly on the film's atoms beyond the defect's first neighbours at charge −1, in a trap that the film has anyway or that the defect made."]}, {"charges": "+2/0", "above_valence_edge_in_hse06_ev": 2.13, "below_conduction_edge_in_hse06_ev": 3.19, "above_valence_edge_in_r2scan_ev": 1.27}], "vertical_levels": [{"from_charge": "+2", "to_charge": "+1", "above_valence_edge_in_hse06_ev": 5.13, "below_conduction_edge_in_hse06_ev": 0.18}, {"from_charge": "+1", "to_charge": "+2", "above_valence_edge_in_hse06_ev": -0.36, "below_conduction_edge_in_hse06_ev": 5.67, "notes_on_hse06": ["Here it lies within the valence band."]}, {"from_charge": "+1", "to_charge": "0", "above_valence_edge_in_hse06_ev": 3.48, "below_conduction_edge_in_hse06_ev": 1.83}, {"from_charge": "0", "to_charge": "+1", "above_valence_edge_in_hse06_ev": 0.54, "below_conduction_edge_in_hse06_ev": 4.77}], "u_by_charge_in_hse06_ev": {"+1": -0.31}, "states_in_hse06": [{"charge": "+2", "unpaired_electrons": 0, "carriers": "on or beside the defect", "lowest_of_the_charges_tried_at_fermi_levels": "below 2.13 eV", "formation_energy_in_r2scan_ev": 3.13, "correction_included_in_hse06_ev": 1.04, "bonds_of_the_added_Se": "O at 1.94, Al at 2.62 Å", "new_bonds_between_anions": ["O105–Se110 at 1.94 Å"], "unpaired_electrons_tried_in_either_method": [0, 2], "starts": {"HSE06": 1, "r²SCAN": 17}, "largest_force_ev_per_angstrom": 0.019, "relaxed_positions_of_atoms_that_moved_over_0.15_angstrom": {"Al1": [5.49, 2.34, 2.69], "Al3": [8.48, 2.1, 7.83], "Al10": [5.74, 5.56, 8.94], "Al11": [4.73, 2.83, 6.13], "Al18": [10.43, 5.01, 6.0], "Al26": [3.33, 3.65, 9.43], "Al27": [6.25, 2.89, 8.94], "Al29": [8.93, 5.14, 8.95], "Al34": [6.39, 9.89, 2.04], "Al41": [8.68, 3.82, 3.61], "Al43": [0.24, 2.46, 9.59], "O45": [5.46, 1.33, 5.53], "O55": [7.2, 1.44, 9.0], "O56": [7.96, 3.7, 8.5], "O62": [5.56, 8.8, 0.97], "O67": [5.1, 0.52, 2.66], "O68": [5.9, 4.14, 10.11], "O69": [1.99, 2.55, 9.16], "O74": [3.64, 2.51, 2.79], "O78": [10.06, 1.57, 8.24], "O82": [2.71, 10.08, 1.73], "O88": [7.95, 0.19, 1.67], "O90": [10.16, 4.06, 9.93], "O92": [7.45, 6.0, 10.01], "O93": [5.05, 6.7, 10.15], "O96": [8.96, 5.32, 6.97], "O99": [0.69, 4.03, 7.16], "O104": [5.88, 3.38, 7.27], "O105": [4.46, 2.24, 9.12], "Se110": [4.82, 1.29, 0.39]}}, {"charge": "+1", "unpaired_electrons": 1, "carriers": "on or beside the defect", "formation_energy_in_r2scan_ev": 4.49, "correction_included_in_hse06_ev": 0.38, "bonds_of_the_added_Se": "Al at 2.42, Al at 2.46, Al at 2.56 Å", "atoms_with_most_spin": [{"atom": "Se110", "spin": 0.65}, {"atom": "O68", "spin": 0.14, "from_the_added_atom_angstrom": 2.6, "bonds": "Al at 1.77, Al at 1.80, Al at 1.94 Å"}], "unpaired_electrons_tried_in_either_method": [1], "starts": {"HSE06": 1, "r²SCAN": 19}, "largest_force_ev_per_angstrom": 0.02, "relaxed_positions_of_atoms_that_moved_over_0.15_angstrom": {"Al1": [5.66, 2.4, 2.61], "Al3": [8.46, 2.16, 7.93], "Al4": [1.43, 0.29, 4.73], "Al10": [5.44, 5.48, 8.79], "Al11": [4.72, 2.78, 6.09], "Al13": [7.25, 4.9, 1.43], "Al15": [5.27, 8.12, 4.07], "Al18": [10.43, 4.96, 6.11], "Al21": [7.52, 10.03, 8.47], "Al23": [8.64, 9.26, 5.79], "Al24": [3.24, 6.19, 10.24], "Al26": [3.5, 3.53, 9.51], "Al27": [5.97, 2.59, 8.91], "Al29": [8.82, 5.11, 9.1], "Al34": [6.4, 9.92, 2.04], "Al37": [7.4, 4.29, 6.72], "Al40": [3.4, 0.8, 2.86], "Al41": [8.69, 3.72, 3.79], "Al42": [7.9, 7.62, 2.78], "Al43": [0.26, 2.5, 9.61], "Al44": [0.01, 8.36, 3.44], "O45": [5.5, 1.32, 5.48], "O47": [6.7, 8.79, 3.34], "O52": [8.15, 2.55, 6.26], "O53": [7.47, 4.59, 4.85], "O54": [8.52, 0.12, 4.53], "O55": [7.08, 1.25, 8.61], "O56": [7.88, 3.69, 8.56], "O59": [5.53, 6.57, 4.84], "O63": [3.65, 5.11, 8.44], "O65": [9.67, 6.72, 8.88], "O66": [9.85, 9.07, 7.14], "O67": [5.21, 0.61, 2.63], "O68": [5.35, 4.03, 9.8], "O69": [1.98, 2.58, 9.18], "O72": [3.2, 0.17, 4.61], "O78": [10.05, 1.58, 8.28], "O81": [6.85, 6.28, 2.54], "O84": [3.17, 2.22, 6.77], "O85": [5.37, 8.88, 5.64], "O87": [7.86, 7.72, 6.32], "O89": [8.88, 4.6, 2.17], "O92": [7.44, 5.84, 10.27], "O93": [5.0, 6.67, 10.1], "O96": [8.97, 5.26, 7.08], "O97": [10.22, 4.17, 4.58], "O99": [0.76, 4.02, 7.2], "O100": [7.5, -0.14, 6.66], "O101": [-0.04, 6.67, 6.17], "O102": [9.21, 7.96, 3.82], "O103": [5.91, 4.15, 2.5], "O104": [5.82, 3.33, 7.27], "O105": [4.32, 1.92, 9.21], "Se110": [7.13, 2.45, 0.69]}}, {"charge": "0", "unpaired_electrons": 0, "lowest_of_the_charges_tried_at_fermi_levels": "above 2.13 eV", "formation_energy_in_r2scan_ev": 5.67, "bonds_of_the_added_Se": "Al at 2.40, Al at 2.45, Al at 2.47, Al at 2.83 Å", "other_minima": [{"uncorrected_energy_over_this_in_hse06_ev": 0.25, "unpaired_electrons": 0}], "unpaired_electrons_tried_in_either_method": [0], "starts": {"HSE06": 2, "r²SCAN": 11}, "largest_force_ev_per_angstrom": 0.038, "relaxed_positions_of_atoms_that_moved_over_0.15_angstrom": {"Al1": [5.71, 2.37, 2.52], "Al3": [8.42, 2.17, 7.97], "Al4": [1.42, 0.28, 4.72], "Al10": [5.38, 5.46, 8.72], "Al11": [4.74, 2.8, 6.17], "Al13": [7.2, 4.78, 1.39], "Al15": [5.27, 8.11, 4.08], "Al18": [10.42, 4.97, 6.12], "Al21": [7.49, 10.07, 8.54], "Al23": [8.64, 9.34, 5.86], "Al24": [3.23, 6.19, 10.22], "Al26": [3.48, 3.55, 9.51], "Al27": [5.99, 2.65, 9.11], "Al29": [8.81, 5.13, 9.13], "Al31": [8.48, 1.11, 3.03], "Al34": [6.41, 9.87, 2.06], "Al37": [7.39, 4.31, 6.74], "Al40": [3.41, 0.79, 2.86], "Al41": [8.68, 3.74, 3.8], "Al43": [0.26, 2.52, 9.62], "O45": [5.5, 1.34, 5.54], "O47": [6.7, 8.71, 3.32], "O53": [7.46, 4.6, 4.86], "O54": [8.49, 0.14, 4.53], "O55": [7.03, 1.28, 8.66], "O56": [7.88, 3.72, 8.58], "O59": [5.54, 6.58, 4.85], "O61": [1.93, 6.81, 9.09], "O63": [3.58, 5.13, 8.39], "O65": [9.66, 6.74, 8.88], "O67": [5.23, 0.58, 2.63], "O68": [5.25, 4.1, 9.82], "O69": [1.97, 2.6, 9.16], "O70": [7.21, 2.16, 3.75], "O72": [3.2, 0.17, 4.62], "O78": [10.02, 1.6, 8.3], "O81": [6.8, 6.23, 2.48], "O84": [3.17, 2.23, 6.8], "O87": [7.87, 7.78, 6.31], "O88": [8.06, -0.08, 1.8], "O89": [8.88, 4.64, 2.2], "O92": [7.43, 5.82, 10.26], "O93": [4.97, 6.7, 10.02], "O96": [8.96, 5.29, 7.08], "O97": [10.22, 4.18, 4.59], "O99": [0.75, 4.03, 7.2], "O100": [7.54, -0.06, 6.73], "O101": [-0.05, 6.68, 6.18], "O102": [9.24, 7.82, 3.7], "O103": [5.85, 4.12, 2.53], "O104": [5.8, 3.38, 7.38], "O105": [4.31, 1.93, 9.28], "Se110": [7.37, 2.42, 0.78]}}, {"charge": "−1", "unpaired_electrons": 1, "carriers": "some trapped elsewhere in the film", "formation_energy_in_r2scan_ev": 10.66, "correction_included_in_hse06_ev": 0.05, "bonds_of_the_added_Se": "Al at 2.31, Al at 2.35, Al at 2.38 Å", "atoms_with_most_spin": [{"atom": "Al21", "spin": 0.26, "from_the_added_atom_angstrom": 3.2, "bonds": "O at 1.80, O at 1.83, O at 1.83, O at 1.84 Å"}, {"atom": "Al8", "spin": 0.26, "from_the_added_atom_angstrom": 3.6, "bonds": "O at 1.80, O at 1.83, O at 1.84, O at 1.85 Å"}, {"atom": "O107", "spin": 0.12, "from_the_added_atom_angstrom": 3.8, "bonds": "Al at 1.81, Al at 1.83, Al at 1.85 Å"}], "unpaired_electrons_tried_in_either_method": [1], "starts": {"HSE06": 4, "r²SCAN": 15}, "largest_force_ev_per_angstrom": 0.018, "relaxed_positions_of_atoms_that_moved_over_0.15_angstrom": {"Al3": [8.45, 2.29, 7.87], "Al8": [4.9, 9.16, 8.49], "Al18": [10.43, 5.17, 5.73], "Al21": [7.29, 10.34, 8.88], "Al27": [5.82, 2.51, 9.24], "Al28": [2.83, 1.3, 8.17], "Al34": [6.36, 9.84, 2.11], "O47": [6.83, 8.67, 3.35], "O55": [7.33, 1.66, 9.05], "O56": [8.28, 4.0, 8.24], "O62": [5.58, 8.56, 1.09], "O67": [5.14, 0.32, 3.22], "O84": [3.07, 2.43, 6.73], "O86": [3.91, 8.21, 3.31], "O94": [3.95, 10.43, 7.54], "O96": [8.93, 5.6, 6.44], "O104": [5.78, 3.46, 7.63], "O105": [4.04, 2.28, 9.06], "O107": [6.58, 8.66, 9.08], "Se110": [5.47, 1.03, 0.62]}}]}